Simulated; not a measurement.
{"formula": "FeNi12Rh5", "space_group": "Cmmm", "property": "Bader charges", "method": {"name": "r²SCAN, with Bader's analysis of the density", "program": "our DFT code", "known_error": "In our tests on over 100 crystals, our DFT code's and VASP's mean charges of an element differed by 0.01 e in the median, and by about 0.3 e at most, in perchlorates, where our DFT code's match a calculation with all the electrons."}, "notes": ["Sites are numbered by element in the order of the structure's list, and are given only where an element's atoms differ by 0.05 e or more.", "A Bader charge is not an oxidation state: in a salt it's usually smaller, and in an alloy it also counts how the atoms share the space.", "Our own script averages the atoms' charges, and gives any maximum of the density on a bond between two like atoms of a non-metal or metalloid to those atoms.", "Electrons between the atoms, as in an electride, count as an atom's unless the density has a maximum there.", "The remaining notes are on the crystal's structure and ground state.", "r²SCAN puts the magnetic metals Cr, Fe and Co too low in energy beside many of their compounds, so one that has been made can seem unstable, most of all where that element is among its competing phases.", "r²SCAN can give a metal moments that are too large, or that the real one lacks, and can choose the wrong order."], "caution": "The crystal's structure or ground state is in some doubt; see the notes after the results.", "values": {"mean_charges_e": {"Fe": 0.63, "Ni": 0.05, "Rh": -0.25}, "charges_of_unlike_sites_e": {"Ni1": 0.09, "Ni2": 0.0, "Ni3": 0.03, "Ni4": 0.08, "Rh1": -0.17, "Rh2": -0.18, "Rh3": -0.35}, "mean_basin_volumes_Å3": {"Fe": 9.9, "Ni": 10.8, "Rh": 14.2}}, "structure": {"cell": {"a": 10.673, "b": 10.867, "c": 3.632}, "sites": [["Fe", "2a", 0, 0, 0], ["Ni", "4g", 0.3303, 0, 0], ["Ni", "4h", 0.1729, 0, 0.5], ["Ni", "8p", 0.1711, 0.1647, 0], ["Ni", "8q", 0.1708, 0.3321, 0.5], ["Rh", "2c", 0.5, 0, 0.5], ["Rh", "4i", 0, 0.331, 0], ["Rh", "4j", 0, 0.1592, 0.5]], "relaxed_in": "r²SCAN", "starting_structure": "a calculated one from the Alexandria database"}, "ground_state": {"method": "r²SCAN", "program": "our DFT code", "energy_above_hull_meV_per_atom": 24, "magnetic_order": "ferromagnetic"}, "notes_on_the_results": {"notes": ["The remaining notes are on the crystal's structure and ground state.", "The ground state leaves out spin–orbit coupling, which is strong on Rh, and can change or remove the moments, and with them the order and any gap."]}, "run_times": {"this_property": ["Our DFT code, r²SCAN single point with Bader charges (18 atoms, 960 k-points, spin-polarised): 5.4 min on 16 vCPUs (Intel Xeon)."]}}